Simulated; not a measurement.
{"formula": "CmBr2Cl6", "space_group": "P-1", "property": "relaxed structure and formation energy", "method": {"name": "r²SCAN+rVV10", "program": "dft", "known_error": "On compounds of Pa to Cm in our tests, with or without rVV10, it missed over 50 measured formation enthalpies by 0.07 to 0.08 eV per atom and 147 volumes by 2.2% on average."}, "notes": ["DFT took every step of the relaxation. No distortion of lower symmetry was looked for, except any that an order of spins or orbitals brings, so the crystal may be unstable against one.", "The values with spin–orbit coupling rest on a further run, with no atom moved and the spins started along c. All the others leave it out. With Pa to Cm we haven't tested the coupling's effect on the formation energy against measurement, and it can differ much between functionals and between programs.", "The hull is built from a list of measured and predicted phases of these elements, in the same method. Most of those were relaxed by a learned potential and then loosely by DFT, which in a few left the potential's cell as it was.", "In our tests the cohesive energies of Th to Cm missed by up to 1 eV per atom.", "The density takes Cm's mass number as 247.", "The states at the Fermi level are averaged over about 0.1 eV.", "A label such as Br1 counts that element's sites, in the structure's order.", "Nearly all the compounds of Cm from which the hull is built are copies of like elements' compounds, so a missing competing phase is likelier than usual.", "Curium has no stable isotope, so this crystal is radioactive.", "Without a U, r²SCAN+rVV10 can turn an insulating oxide or halide with moments into a metal.", "r²SCAN+rVV10 can give a metal moments that are too large, or that the real one lacks, and can choose the wrong order."], "caution": "Some of these results are doubtful; see the notes after them.", "structure": {"cell": {"a": 6.874, "b": 7.34, "c": 10.867, "alpha": 88.24, "beta": 81.3, "gamma": 86.87}, "sites": [["Cm", "2i", 0.0973, 0.2492, 0.4232], ["Br", "2i", 0.3005, 0.9844, 0.9099], ["Br", "2i", 0.3167, 0.4852, 0.8854], ["Cl", "2i", 0.0161, 0.0754, 0.6505], ["Cl", "2i", 0.1793, 0.3525, 0.1951], ["Cl", "2i", 0.1828, 0.7513, 0.0318], ["Cl", "2i", 0.2385, 0.5382, 0.5284], ["Cl", "2i", 0.441, 0.2504, 0.7674], ["Cl", "2i", 0.4699, 0.102, 0.4015]], "relaxed_in": "r²SCAN+rVV10", "before_relaxation": {"source": "a guess, made by putting other elements into another crystal's structure, with its cell estimated from like compounds, by learned potentials and a fit to DFT's volumes", "space_group": "C2/c", "cell": {"a": 14.443, "b": 12.812, "c": 7.347, "beta": 97.96}, "sites": [["Cm", "4e", 0, 0.0888, 0.25], ["Br", "8f", 0.1248, 0.4993, 0.6662], ["Cl", "8f", 0.0937, 0.0684, 0.9541], ["Cl", "8f", 0.1161, 0.2188, 0.3938], ["Cl", "8f", 0.1239, 0.3808, 0.9155]]}}, "values": {"formation_energy_eV_per_atom": -1.103, "energy_above_hull_meV_per_atom": 148, "cohesive_energy_eV_per_atom": 2.77, "band_gap_eV": 0.0, "states_at_fermi_level_per_eV_per_atom": 0.53, "unenhanced_sommerfeld_coefficient_mJ_per_K2_per_mol_of_atoms": 1.25, "density_g_per_cm3": 3.8, "volume_Å3_per_atom": 30.06, "magnetic_order": "ferromagnetic", "kind_of_order_is_decided_in_this_method": false, "net_moment_μB_per_formula_unit": 6.04, "formation_energy_with_spin_orbit_eV_per_atom": -1.1, "band_gap_with_spin_orbit_eV": 0.0, "states_at_fermi_level_with_spin_orbit_per_eV_per_atom": 0.68, "dimensions_of_bonding": 2, "is_polar": false, "nearest_neighbours_Å": {"Br–Cl": 2.23, "Cm–Cl": 2.56, "Cl–Cl": 2.65}, "neighbours": {"Cm": "6 Cl at 2.56 to 2.74 Å [CmCl₆ octahedron, angles 80 to 105°]", "Br1 and Br2": "2 Cl (1 at 2.23 to 2.24 and 1 at 2.59 to 2.60 Å) (177 to 179° apart)", "Cl1 and Cl4": "2 Cm at 2.71 to 2.74 Å (100° apart)", "Cl2": "1 Cm at 2.56 Å", "Cl3 and Cl5": "2 Br (1 at 2.23 to 2.24 and 1 at 2.59 to 2.60 Å) (99° apart)", "Cl6": "1 Cl at 2.65 Å and 1 Cm at 2.70 Å"}, "lowest_mixture_of_other_formulas": [{"formula": "BrCl", "space_group": "Cmcm", "share_of_atoms": 0.444, "formation_energy_eV_per_atom": -0.132, "structure_is_from": "the Materials Project"}, {"formula": "CmCl3", "space_group": "P6_3/m", "share_of_atoms": 0.444, "formation_energy_eV_per_atom": -2.631}, {"formula": "Cl2", "space_group": "Cmce", "share_of_atoms": 0.111, "formation_energy_eV_per_atom": -0.207, "structure_is_from": "the Materials Project"}], "energy_above_that_mixture_meV_per_atom": 148}, "notes_on_the_results": {"notes": ["The crystal's relaxation began in space group C2/c with 18 atoms in the primitive cell, and didn't keep that symmetry.", "Through its 6 Cl, Cm shares edges with 2 Cm. That count leaves out Br.", "The strongest bonds, judged by their lengths, form layers and chains, and the shortest contact between those is Cl–Cl at 3.20 Å.", "The formation energy is relative to antiferromagnetic distorted double hcp Cm, solid Br₂ and Cl₂ molecules.", "Another structure of this formula, one built by analogy with a form of CeBr₂Cl₆, in space group C2/c, lies 18 meV per atom above the crystal.", "The magnetic order is undecided, since the lowest states are too close to rank with confidence.", "Its Fermi level lies about 0.2 eV below a gap of about 0.7 eV, with 1 hole between them for every 18 atoms."]}, "run_times": {"relaxation_and_ground_state": ["r²SCAN+rVV10 single point, 30 runs (spin-polarised): from 20 s (18 atoms, 48 k-points, light settings) to 4.0 min (72 atoms, 16 k-points, light settings) on 16 vCPUs, summing to 32 min.", "r²SCAN+rVV10 relaxation, 11 runs (spin-polarised): from 57 s (18 atoms, 75 k-points, 2 steps) to 2.1 h (72 atoms, 24 k-points, 25 steps) on 16 vCPUs, summing to 3.5 h.", "r²SCAN+rVV10 relaxation (72 atoms, 48 k-points, spin-polarised, 2 steps): 37 min on 32 vCPUs (Intel Xeon).", "r²SCAN+rVV10 relaxation, unconverged, 4 runs (spin-polarised): from 10 min (18 atoms, 64 k-points, 30 steps) to 4.5 h (72 atoms, 18 k-points, 30 steps) on 16 vCPUs, summing to 7.2 h.", "r²SCAN+rVV10 single point with band energies, 2 runs (18 atoms, 168 k-points, spin-polarised): 97 s (bands at 59 k-points) and 2.2 min (bands at 249 k-points) on 16 vCPUs (AMD EPYC).", "r²SCAN+rVV10 single point with density of states (18 atoms, 40 k-points, 320-point k-mesh for the density of states, spin-polarised): 69 s on 16 vCPUs (AMD EPYC).", "r²SCAN+rVV10+SOC single point with density of states (18 atoms, 40 k-points, 320-point k-mesh for the density of states): 10 min on 16 vCPUs (AMD EPYC).", "Together these used 203 vCPU-hours."]}}